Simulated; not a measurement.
{"formula": "Ag2SbSe3", "space_group": "Cmc2_1", "property": "plasma frequency and Fermi velocity", "method": {"name": "r²SCAN+rVV10", "program": "The DFT code and BoltzTraP2 26.3.1", "known_error": "In our tests on 28 metals, its plasma frequencies missed the measured ones by 13% in the median and were mostly too high, most of all in the magnets Fe and FeSn, at 1.7 and 2.6 times the measured."}, "notes": ["BoltzTraP2 interpolated the bands from 117 irreducible k-points. The sums over the Fermi surface are at 300 K, without spin–orbit coupling. The plasma frequency is Drude's, unscreened. All electrons are taken to have one mean free path λ, which isn't calculated. Correlations that make electrons heavier are left out."], "values": {"plasma_frequency_eV": 1.82, "rms_fermi_velocity_1e5_m_per_s": 2.36, "resistivity_times_mean_free_path_1e-16_ohm_m2": 37.2, "lowest_plasma_frequency_eV": 1.39, "highest_plasma_frequency_eV": 2.41, "resistivity_times_mean_free_path_along_best_axis_1e-16_ohm_m2": 21.5, "resistivity_times_mean_free_path_along_worst_axis_1e-16_ohm_m2": 58.6}, "structure": {"cell": {"a": 12.174, "b": 8.157, "c": 6.821}, "sites": [["Ag", "8b", 0.1725, 0.1623, 0], ["Sb", "4a", 0, 0.3154, 0.4675], ["Se", "4a", 0, 0.3007, 0.8431], ["Se", "8b", 0.1697, 0.1424, 0.3793]], "relaxed_in": "r²SCAN+rVV10", "starting_structure": "a calculated one from the Alexandria database"}, "ground_state": {"method": "r²SCAN+rVV10", "program": "dft", "energy_above_hull_meV_per_atom": 123, "magnetic_order": "none"}, "notes_on_the_results": {"notes": ["The plasma frequency is 2.41 eV along c, 1.48 along b and 1.39 along a, with a root mean square of 1.82. On their own k-mesh, these sums have 0.64 states per eV and atom at the Fermi level.", "The resistivity times λ is 21.5 × 10⁻¹⁶ Ω m² along c, 58.0 along a and 58.6 along b, with a harmonic mean of 37.2.", "The remaining notes are on the crystal's structure and ground state.", "Another structure of this formula, one from Alexandria in space group Pnma, lies 108 meV per atom below the crystal."]}, "run_times": {"this_property": ["r²SCAN+rVV10 single point with band energies, 3 runs (12 atoms, 144 k-points): from 18 s (bands at 48 k-points) to 60 s (bands at 320 k-points) on 16 vCPUs, summing to 1.7 min.", "BoltzTraP2, band interpolation and Boltzmann transport, 2 runs (12 atoms, 4 bands): 2 s (48 irreducible k-points) and 2 s (117 irreducible k-points) on 4 vCPUs (Intel Xeon).", "Together these used 28 vCPU-minutes."]}}